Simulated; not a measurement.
{"formula": "CaAl2(CO3)2(OH)4·4H2O", "space_group": "P-1", "property": "spin–orbit splittings at the band edges", "method": {"name": "r²SCAN with spin–orbit coupling", "program": "dft", "known_error": "In our tests on 11 semiconductors with no atom heavier than tellurium, r²SCAN's split-off energies were typically 5% under the measured ones (in Carrier and Wei, arXiv:cond-mat/0403409), while its gaps are usually too narrow, and its spin splittings have had only one test against measurement (Sakano et al., arXiv:1205.3005)."}, "notes": ["The bands, and so the gap, were made self-consistent with spin–orbit coupling, with no atom moved.", "The crystal has an inversion, which with time reversal keeps every level twofold, so no band's spins are split.", "The remaining notes are on the crystal's structure and ground state.", "The gap in r²SCAN+rVV10 is typically 20 to 30% too narrow, by our tests."], "values": {"r²SCAN_gap_without_the_coupling_eV": 5.99, "r²SCAN_gap_with_the_coupling_eV": 5.99, "valence_top_at": "Γ", "conduction_bottom_at": "Γ", "valence_spin_splitting_meV": 0, "valence_spin_splitting_coefficient_α_eV_Å": 0, "conduction_spin_splitting_meV": 0, "conduction_spin_splitting_coefficient_α_eV_Å": 0}, "structure": {"cell": {"a": 5.628, "b": 6.351, "c": 14.445, "alpha": 82.27, "beta": 84.13, "gamma": 85.4}, "sites": [["Ca", "2i", 0.1888, 0.391, 0.3956], ["Al", "2i", 0.0553, 0.305, 0.7986], ["Al", "2i", 0.4472, 0.6971, 0.2015], ["H", "2i", 0.0976, -0.0049, 0.3114], ["H", "2i", 0.1287, 0.9089, 0.6315], ["H", "2i", 0.0931, 0.827, 0.4492], ["H", "2i", 0.1491, 0.2523, 0.0396], ["H", "2i", 0.1832, 0.0139, 0.1688], ["H", "2i", 0.2188, 0.3911, 0.1804], ["H", "2i", 0.2637, 0.577, 0.8634], ["H", "2i", 0.3028, -0.0047, 0.8612], ["H", "2i", 0.3161, 0.712, 0.4929], ["H", "2i", 0.3653, 0.6941, 0.7196], ["H", "2i", 0.4107, 0.232, 0.071], ["H", "2i", 0.435, 0.9244, 0.7084], ["C", "2i", 0.2414, 0.7393, 0.0272], ["C", "2i", 0.3456, 0.3263, 0.62], ["O", "2i", 0.0274, 0.7259, 0.0693], ["O", "2i", 0.0449, 0.0637, 0.3692], ["O", "2i", 0.1337, 0.3493, 0.6629], ["O", "2i", 0.1428, 0.6992, 0.4911], ["O", "2i", 0.1731, 0.8874, 0.2171], ["O", "2i", 0.2068, 0.4962, 0.2255], ["O", "2i", 0.2402, 0.23, 0.0947], ["O", "2i", 0.2719, 0.7646, 0.9382], ["O", "2i", 0.2834, 0.5013, 0.8078], ["O", "2i", 0.3191, 0.1043, 0.8065], ["O", "2i", 0.3764, 0.2932, 0.5353], ["O", "2i", 0.4265, 0.727, 0.0736], ["O", "2i", 0.4315, 0.8067, 0.6714], ["O", "2i", 0.469, 0.6595, 0.3347]], "relaxed_in": "r²SCAN+rVV10", "starting_structure": "a measured one from the Crystallography Open Database"}, "ground_state": {"method": "r²SCAN+rVV10", "program": "dft", "energy_above_hull_meV_per_atom": 0, "magnetic_order": "none"}, "notes_on_the_results": {"notes": ["Without the coupling, the conduction edge at Γ has three levels within 299 meV. With it, the second pair of levels there lies 271 meV higher than the first, and the third 299 meV higher. The closest fit to one threefold level has a split-off energy of under 1 meV. That doesn't count as a value, since unrelated levels can fit so small an energy by chance.", "Without the coupling, the valence edge isn't a threefold level that lies clear of the other bands, so it gets no split-off energy.", "The remaining notes are on the crystal's structure and ground state.", "Its volume ends 6% smaller than in the measured structure from which it began. The calculation leaves out thermal and zero-point expansion."]}, "run_times": {"this_property": ["r²SCAN single point, 2 runs (62 atoms): 13 s (80 k-points) and 16 s (24 k-points) on 16 vCPUs.", "r²SCAN single point with band energies, 2 runs (62 atoms, 24 k-points): 11 s (bands at 7 k-points) and 44 s (bands at 68 k-points) on 16 vCPUs (Intel Xeon).", "r²SCAN+SOC single point with band energies (62 atoms, 24 k-points, with a search for the band edges over many further k-points): 35 s on 16 vCPUs (Intel Xeon).", "Together these used 32 vCPU-minutes."]}}